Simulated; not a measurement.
{"series": "dissociative adsorption, as the site's atoms change (reaction: Ge₂H₆(g) → Ge₂H₅* + H*; crystal: Ge; face: (001)-2×1; cover of the other sites: none; site: the two atoms of one dimer)", "what_changes": "the site's atoms", "about": "These values are gathered from the members' own records, and the series may have further members that aren't given here. A pair of members is compared in the methods that have both. The methods disagree on it if two put it in opposite orders, each by more than any stated margin, and it's otherwise too close to tell if one is within that margin. Signs are counted likewise. A percentage is null where the mean size is within the margin. Agreement between methods doesn't show that they're right.", "quantities": [{"quantity": "the adsorption energy, in eV", "methods_and_checks": ["Plane-wave PAW DFT on slabs in the DFT code, with no zero-point terms. A learned potential proposed the structures, r²SCAN+rVV10 converged them, and any other method is a single point on those. This sort of step missed our check against measurements. Against 3 measured activation energies of hydrides' and HCl's sticking on Si(001) and Ge(001), with zero-point terms added and the lowest of our mechanisms for each, r²SCAN+rVV10 was off by 0.33 eV on average (98% of their mean size), and too low in each. On the same structures the error was 0.26 eV (77%) in HSE06-D3(BJ), 0.21 eV (62%) in rev-vdW-DF2, 0.19 eV (57%) in RPBE. An apparent activation energy of sticking is only a rough measure of the saddle's energy from the gas. RPBE has no dispersion term, so can put a state that dispersion binds, as it does a large adsorbed molecule, far too high. The methods' agreement is therefore also counted without it."], "members": [{"member": "at the two atoms of one dimer (bare Ge and bare Ge)", "r²SCAN+rVV10": -0.61, "HSE06-D3(BJ)": -0.79, "rev-vdW-DF2": -0.51, "RPBE": 0.2}, {"member": "at the two atoms of one dimer (bare Ge and bare Sn)", "note": "Its own record lists a doubt. Its reaction energy is for the product in which Ge₂H₅ goes to the Sn atom and H to the Ge atom, and its other values are for a path on which Ge₂H₅ goes to the Ge atom and H to the Sn atom.", "r²SCAN+rVV10": -0.6, "HSE06-D3(BJ)": -0.75, "rev-vdW-DF2": -0.5, "RPBE": 0.13}], "agreement": {"margin": 0.03, "all methods but RPBE": {"on_each_member's_sign": {"agree": 2, "disagree": 0}, "on_each_pair's_order": {"agree": 0, "disagree": 0, "too_close_to_tell": 1}}, "all methods": {"on_each_member's_sign": {"agree": 0, "disagree": 2}, "on_each_pair's_order": {"agree": 0, "disagree": 1}}, "HSE06-D3(BJ) against r²SCAN+rVV10": {"on_each_member's_sign": {"agree": 2, "disagree": 0}, "on_each_pair's_order": {"agree": 0, "disagree": 0, "too_close_to_tell": 1}, "mean_difference": -0.165, "mean_absolute_difference_as_percent_of_the_mean_size": 27.3, "mean_absolute_difference_in_changes_between_members_as_percent_of_their_mean_size": null}, "rev-vdW-DF2 against r²SCAN+rVV10": {"on_each_member's_sign": {"agree": 2, "disagree": 0}, "on_each_pair's_order": {"agree": 0, "disagree": 0, "too_close_to_tell": 1}, "mean_difference": 0.1, "mean_absolute_difference_as_percent_of_the_mean_size": 16.5, "mean_absolute_difference_in_changes_between_members_as_percent_of_their_mean_size": null}, "RPBE against r²SCAN+rVV10": {"on_each_member's_sign": {"agree": 0, "disagree": 2}, "on_each_pair's_order": {"agree": 0, "disagree": 0, "too_close_to_tell": 1}, "mean_difference": 0.77, "mean_absolute_difference_as_percent_of_the_mean_size": 127.3, "mean_absolute_difference_in_changes_between_members_as_percent_of_their_mean_size": null}}}, {"quantity": "the reaction energy, in eV", "methods_and_checks": ["Plane-wave PAW DFT on slabs in the DFT code, with no zero-point terms. A learned potential proposed the structures, r²SCAN+rVV10 converged them, and any other method is a single point on those. This sort of step missed our check against measurements. Against 3 measured activation energies of hydrides' and HCl's sticking on Si(001) and Ge(001), with zero-point terms added and the lowest of our mechanisms for each, r²SCAN+rVV10 was off by 0.33 eV on average (98% of their mean size), and too low in each. On the same structures the error was 0.26 eV (77%) in HSE06-D3(BJ), 0.21 eV (62%) in rev-vdW-DF2, 0.19 eV (57%) in RPBE. An apparent activation energy of sticking is only a rough measure of the saddle's energy from the gas. RPBE has no dispersion term, so can put a state that dispersion binds, as it does a large adsorbed molecule, far too high. The methods' agreement is therefore also counted without it."], "members": [{"member": "at the two atoms of one dimer (bare Ge and bare Ge)", "r²SCAN+rVV10": -1.99, "HSE06-D3(BJ)": -2.13, "rev-vdW-DF2": -1.59, "RPBE": -0.89}, {"member": "at the two atoms of one dimer (bare Ge and bare Sn)", "note": "Its own record lists a doubt. Its reaction energy is for the product in which Ge₂H₅ goes to the Sn atom and H to the Ge atom, and its other values are for a path on which Ge₂H₅ goes to the Ge atom and H to the Sn atom.", "r²SCAN+rVV10": -1.73, "HSE06-D3(BJ)": -1.87, "rev-vdW-DF2": -1.32, "RPBE": -0.65}], "agreement": {"margin": 0.03, "all methods but RPBE": {"on_each_member's_sign": {"agree": 2, "disagree": 0}, "on_each_pair's_order": {"agree": 1, "disagree": 0}}, "all methods": {"on_each_member's_sign": {"agree": 2, "disagree": 0}, "on_each_pair's_order": {"agree": 1, "disagree": 0}}, "HSE06-D3(BJ) against r²SCAN+rVV10": {"on_each_member's_sign": {"agree": 2, "disagree": 0}, "on_each_pair's_order": {"agree": 1, "disagree": 0}, "mean_difference": -0.14, "mean_absolute_difference_as_percent_of_the_mean_size": 7.5, "mean_absolute_difference_in_changes_between_members_as_percent_of_their_mean_size": 0.0}, "rev-vdW-DF2 against r²SCAN+rVV10": {"on_each_member's_sign": {"agree": 2, "disagree": 0}, "on_each_pair's_order": {"agree": 1, "disagree": 0}, "mean_difference": 0.405, "mean_absolute_difference_as_percent_of_the_mean_size": 21.8, "mean_absolute_difference_in_changes_between_members_as_percent_of_their_mean_size": 3.8}, "RPBE against r²SCAN+rVV10": {"on_each_member's_sign": {"agree": 2, "disagree": 0}, "on_each_pair's_order": {"agree": 1, "disagree": 0}, "mean_difference": 1.09, "mean_absolute_difference_as_percent_of_the_mean_size": 58.6, "mean_absolute_difference_in_changes_between_members_as_percent_of_their_mean_size": 7.7}}}]}